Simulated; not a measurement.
{"formula": "Li2UCl6", "space_group": "P-31c", "property": "band gap", "method": {"name": "HSE06, without phonons or spin–orbit coupling", "program": "dft", "known_error": "We have no test on such magnets, and in our tests on four magnetic dioxides of actinides HSE06 missed the measured gap by 0.3 eV on average."}, "notes": ["Spin–orbit coupling, which is left out, splits a partly filled f shell, and may change this gap markedly.", "The remaining notes are on the crystal's structure and ground state.", "A partly filled 5f shell has several states in r²SCAN, and a calculation can end in one that is up to 0.1 eV per atom above the lowest, with another gap and another ranking of the magnetic orders. In our tests against measurement, r²SCAN bound uranium's fluorides and chlorides too strongly, by 0.06 to 0.24 eV per atom, and most at its highest valences.", "The ground state's moments on uranium are the spins alone, without the orbital moments that spin–orbit coupling brings. The real moments on uranium, and their order, may be quite different, or they may vanish.", "r²SCAN puts the filled 5f levels of uranium too high and the empty ones too low, so the real gap may be much wider than r²SCAN's, as it was by 1.5 to 2 eV in our tests of three dioxides.", "r²SCAN+rVV10 can choose the wrong magnetic order, or give one to a crystal that really has none."], "caution": "Some of these results are doubtful; see the notes after them.", "values": {"band_gap_eV": 3.2, "gap_type": "direct", "valence_top_at": "M", "conduction_bottom_at": "M", "least_direct_gap_eV": 3.2, "band_gap_with_spin_orbit_eV": null}, "structure": {"cell": {"a": 6.506, "c": 11.765}, "sites": [["Li", "2a", 0, 0, 0.25], ["Li", "2c", "1/3", "2/3", 0.25], ["U", "2d", "2/3", "1/3", 0.25], ["Cl", "12i", 0.0062, 0.3334, 0.129]], "relaxed_in": "r²SCAN+rVV10", "starting_structure": "a guess, made by putting other elements into another crystal's structure, and relaxing or resizing it with learned potentials"}, "ground_state": {"method": "r²SCAN+rVV10", "program": "dft", "energy_above_hull_meV_per_atom": 27, "band_gap_eV": 1.09, "band_gap_with_spin_orbit_eV": 0.78, "magnetic_order": "ferromagnetic", "kind_of_order_is_decided_in_this_method": false}, "notes_on_the_results": {"notes": ["Both edges belong to the majority spin.", "HSE06's state is the lower of two that were found with the d or f orbitals filled differently, by 3 meV per atom.", "HSE06 with spin–orbit coupling isn't set up here for magnets. The change that the coupling makes in r²SCAN+rVV10 would leave a gap of 2.89 eV, but what it does to this partly filled shell there needn't hold in HSE06.", "The remaining notes are on the crystal's structure and ground state.", "Another structure of this formula, one from the Materials Project in space group P-31m, lies 8 meV per atom below the crystal.", "The magnetic order is undecided, since the lowest states are too close to rank with confidence.", "A run with spin–orbit coupling can settle in several states, so it was started both afresh and from the saved density of a run without the coupling. The start from the density gives the values with the coupling, since it ended 70 meV per uranium atom below the fresh start, which had a gap of 0.25 eV. These starts can't rule out a still lower state. Each run that read the density was on the DFT code, and its time includes a repeat of the run that saved it."]}, "run_times": {"this_property": ["HSE06 single point with band energies (18 atoms, 32 k-points, bands at 2 k-points, spin-polarised): 2.8 min on 16 vCPUs (AMD EPYC).", "HSE06 single point with band energies (18 atoms, 32 k-points, bands at 2 k-points, spin-polarised): 9.8 min on 32 vCPUs (AMD EPYC).", "PBEsol+U single point, 2 runs (18 atoms, 12 k-points, spin-polarised): 19 to 25 s each on 4 vCPUs (Intel Xeon).", "PBEsol+U search for the lowest filling of the orbitals (18 atoms, 12 k-points, spin-polarised, light settings): 5.4 min on 4 vCPUs (Intel Xeon).", "Together these used 6.4 vCPU-hours."]}}